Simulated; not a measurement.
{"property": "migration barrier of a dopant or an impurity", "host": "TaC", "host_structure": "rock-salt", "guest": "Cu", "defect": "Cu on a site of Ta, paired with a vacancy of Ta", "definition": "The highest point of the lowest path that was found on which the guest can travel without end in at least one direction, counted from the defect's lowest form (a form is a relaxed local minimum). As for diffusion in equilibrium, the path needn't pass through that form, though a guest that starts there has to get out of it first. Only paths on which the vacancy stays within 4.5 Å of the guest's site count, so the path has any way that the vacancy needs round the guest as well as their exchange. At most one host atom may be on a site of another element, and it has to stay near the guest. It leaves out the energy to form the vacancy.", "method": "Plane-wave PAW DFT in our DFT code, on the host's r²SCAN lattice, with the supercell fixed and all atoms free. Forms were relaxed from many starts and joined by climbing-image elastic bands, in r²SCAN at 420 eV, in 128 sites with 2×2×2 k-points. In all it took 49 relaxations and 72 bands in r²SCAN. r²SCAN's barrier is from single points on the deciding structures, at 520 eV with 4×4×4 k-points. It has no spin polarisation. There is no zero-point, thermal, spin–orbit or added dispersion term.", "known_errors": "r²SCAN missed 10 measured activation energies of solutes in Cu and Al by 0.23 eV on average (at worst 0.56 too low). No other host was checked. The search can miss a lower form or path. A second one, with other random starts and twice the effort, moved 3 of 97 barriers by over 0.1 eV. VASP, on the same structures, came within 0.02 eV of 18 r²SCAN barriers of closed-shell defects in hosts with a gap, on average, and 0.11 at worst.", "migration_barrier_eV": {"r2SCAN": 4.06}, "r2SCAN_barrier_is_for_travel": "in all three dimensions", "highest_hop_in_which_the_guest_moves": {"top_over_the_lowest_form_eV": {"r2SCAN": 0.22}, "top_over_its_own_lower_end_in_r2SCAN_as_relaxed_eV": 0.11}, "directions": {"about": "These are r²SCAN's as relaxed, and those by extent count from form A. Directions and planes are in the conventional cell, and stand for their equivalents, which together may span more dimensions than one path does. All but the lowest had a lighter search, and so are upper bounds.", "r2SCAN_barriers_by_extent_of_travel_eV": {"in all three dimensions": 3.96}}, "path": {"about": "Structures and energies here are r²SCAN's as relaxed, before the final single points, and energies count from form A. A letter stands for all of a form's copies by symmetry, and a hop may be taken either way. Up to five of the lowest forms are listed, with those on the path. Other atoms than those named may lie well off their sites.", "forms": {"A": {"r2SCAN_energy_eV": 0.0, "is": "Cu 0.3 Å from a site of Ta, with a site of Ta empty 4.5 Å from its own. Nearest to the guest are 3 C at 2.09 to 2.13 Å and 3 C at 2.48 to 2.49 Å."}, "B": {"r2SCAN_energy_eV": 0.09, "is": "Cu 0.8 Å from a site of Ta, with a site of Ta empty 3.2 Å from its own. Nearest to the guest are 2 C at 1.91 Å."}, "C": {"r2SCAN_energy_eV": 1.8, "is": "Cu 0.5 Å from a site of Ta, with a site of Ta empty 3.2 Å from its own. Nearest to the guest are 4 C at 2.04 to 2.27 Å and 2 C at 2.48 to 2.49 Å."}, "D": {"r2SCAN_energy_eV": 1.8, "is": "Cu 0.7 Å from a site of Ta, with a site of Ta empty 4.5 Å from its own. Nearest to the guest are 4 C at 2.27 to 2.47 Å and 4 Ta at 2.74 to 2.77 Å."}, "E": {"r2SCAN_energy_eV": 1.94, "is": "Cu 0.8 Å from a site of Ta, with a site of Ta empty 3.2 Å from its own. Nearest to the guest are 1 C at 2.05 Å and 3 C at 2.27 to 2.40 Å."}}, "hops": [{"hop": 1, "between": ["B", "B"], "largest_moves": "Ta by 3.0 Å and Cu by 0.9 Å", "r2SCAN_energies_along_it_eV": [0.09, 0.32, 0.98, 3.11, 3.93, 3.96, 3.71, 1.8, 0.6, 0.32, 0.08], "is_the_highest": true}, {"hop": 2, "between": ["B", "B"], "largest_moves": "Cu by 1.5 Å", "r2SCAN_energies_along_it_eV": [0.09, 0.16, 0.21, 0.16, 0.13]}], "a_sequence_of_hops_that_repeats": [1, 2], "at_the_highest_saddle": "Nearest to the guest are 2 C at 1.96 to 2.01 Å and 2 C at 2.21 to 2.36 Å."}, "r2SCAN_as_relaxed_by_sites_in_the_supercell_eV": {"128": 3.96}, "structures": {"about": "The cells are the host's r²SCAN ones. The atoms are those within 4.5 Å of the guest, in Å from it, as r²SCAN relaxed them. The saddle needn't lie beside the lowest form.", "space_group": "Fm-3m (225)", "conventional_cell_ang": [[4.462, 0.0, 0.0], [0.0, 4.462, 0.0], [0.0, 0.0, 4.462]], "supercell_ang": [[0.0, 8.924, 8.924], [8.924, 0.0, 8.924], [8.924, 8.924, 0.0]], "lowest_form": ["Cu 0.00 0.00 0.00", "C 0.19 -0.19 2.07", "C 0.19 2.10 -0.20", "C -2.11 -0.20 -0.20", "C 0.19 -0.20 -2.46", "C 2.47 -0.20 -0.20", "C 0.19 -2.48 -0.20", "Ta -1.96 -0.20 2.07", "Ta 0.19 1.95 2.08", "Ta -2.03 2.02 -0.20", "Ta 2.33 -0.19 2.06", "Ta 0.19 -2.34 2.05", "Ta 0.20 1.98 -2.40", "Ta -2.00 -0.20 -2.40", "Ta 2.40 2.00 -0.20", "Ta -2.00 -2.41 -0.20", "Ta 2.37 -0.19 -2.39", "Ta 2.38 -2.39 -0.20", "Ta 0.18 -2.38 -2.39", "C -2.04 2.03 2.04", "C 2.42 2.04 2.03", "C -2.04 -2.42 2.04", "C -2.04 2.04 -2.42", "C 2.42 -2.42 2.03", "C 2.42 2.04 -2.42", "C -2.04 -2.42 -2.42", "C 2.42 -2.43 -2.42", "Ta 0.19 4.32 -0.18", "Ta -4.32 -0.19 -0.18"], "highest_saddle": ["Cu 0.00 0.00 0.00", "C 1.92 -0.38 0.11", "C -0.44 1.96 0.11", "C -0.43 -0.36 -2.13", "C -0.49 -0.49 2.25", "Ta -1.97 -1.45 0.98", "C -0.41 -2.63 0.19", "Ta 1.85 1.91 0.12", "Ta 1.80 -0.37 -2.12", "Ta -0.42 1.84 -2.10", "C -2.89 -0.13 -0.12", "Ta -0.51 1.80 2.30", "Ta 1.80 -0.38 2.33", "Ta 1.80 -2.62 0.11", "Ta -2.68 1.90 0.15", "Ta -0.51 -2.55 -2.05", "C 1.81 1.86 -2.11", "Ta -2.65 -0.40 -2.15", "C 1.79 1.85 2.33", "Ta -0.26 -2.75 2.51", "C 1.79 -2.59 -2.10", "C -2.66 1.89 -2.14", "C 1.86 -2.61 2.36", "C -2.66 1.91 2.34", "Ta 4.07 -0.39 0.12", "Ta -0.44 4.15 0.11", "C -2.67 -2.59 -2.14", "Ta -0.44 -0.37 -4.39", "C 4.05 1.87 0.11", "C 1.82 4.11 0.12", "C -2.63 -2.70 2.45"]}, "warnings_in_any_run_including_those_set_aside": {"cutoff_below_recommended": "The cutoff of 420 eV is below the recommended 500 eV.", "barrier_in_doubt": "The path is highest at an end point, so it has no barrier, to the accuracy of force_tolerance.", "neb_end_point": "The last end point has a residual force of 0.167 eV/Å, so the barrier from this end point is underestimated.", "neb_electronic_states": "The barrier may be based on energies from two different electronic states."}, "run_times": ["a stretch of the search, which is many r²SCAN relaxations and elastic bands, in our DFT code, 11 runs (127 atoms): 2,419 to 6,998 s each on 16 vCPUs (AMD EPYC).", "r²SCAN single point, at the higher cutoff and on the finer mesh, in our DFT code, 4 runs (127 atoms): 381 to 439 s each on 16 vCPUs (AMD EPYC)."]}